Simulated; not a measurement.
{"formula": "C28H24N8O10Zn", "space_group": "P-1", "property": "band gap", "method": {"name": "HSE06, without phonons or spin–orbit coupling, but for the values that name the coupling", "program": "dft", "known_error": ""}, "notes": ["Coordinates of k are in the reciprocal axes of the conventional cell."], "values": {"band_gap_eV": 2.94, "gap_type": "indirect", "valence_top_at": "zone-boundary point k = (0.5, 0, 0.5)", "conduction_bottom_at": "zone-boundary point k = (0.5, 0, 0)", "least_direct_gap_eV": 2.97, "least_direct_gap_at": "zone-boundary point k = (0.5, 0, 0.5)", "band_gap_with_spin_orbit_eV": 2.94}, "structure": {"cell": {"a": 8.053, "b": 9.716, "c": 10.215, "alpha": 63.43, "beta": 65.44, "gamma": 83.8}, "sites": [["Zn", "1a", 0, 0, 0], ["C", "2i", 0.0244, 0.3099, 0.4852], ["C", "2i", 0.0381, 0.5476, 0.5225], ["C", "2i", 0.056, 0.7771, 0.5528], ["C", "2i", 0.1004, 0.6468, 0.0173], ["C", "2i", 0.1755, 0.4972, 0.5777], ["C", "2i", 0.1999, 0.7296, 0.6015], ["C", "2i", 0.222, 0.5501, 0.0663], ["C", "2i", 0.2245, 0.7557, 0.102], ["C", "2i", 0.2319, 0.0855, 0.1595], ["C", "2i", 0.2568, 0.5813, 0.6198], ["C", "2i", 0.2601, 0.8728, 0.1386], ["C", "2i", 0.2749, 0.8497, 0.6236], ["C", "2i", 0.3677, 0.0153, 0.2074], ["C", "2i", 0.3927, 0.4953, 0.6877], ["O", "2i", 0.1995, 0.9694, 0.6092], ["O", "2i", 0.2424, 0.0883, 0.7831], ["O", "2i", 0.3945, 0.3538, 0.7256], ["O", "2i", 0.4202, 0.8285, 0.6539], ["O", "2i", 0.4996, 0.5655, 0.7063], ["N", "2i", 0.1027, 0.7747, 0.04], ["N", "2i", 0.1659, -0.0038, 0.1165], ["N", "2i", 0.3003, 0.6211, 0.1194], ["N", "2i", 0.3839, 0.8808, 0.1924], ["H", "2i", 0.0141, 0.6327, 0.9661], ["H", "2i", 0.0081, 0.888, 0.5423], ["H", "2i", 0.1344, 0.2633, 0.5219], ["H", "2i", 0.1756, 0.1917, 0.1574], ["H", "2i", 0.2245, 0.3865, 0.5894], ["H", "2i", 0.2417, 0.0627, 0.7001], ["H", "2i", 0.2615, 0.4406, 0.0666], ["H", "2i", 0.2824, 0.1967, 0.7402], ["H", "2i", 0.384, 0.569, 0.1785], ["H", "2i", 0.4521, 0.0481, 0.2496], ["H", "2i", 0.4699, 0.7971, 0.2206], ["H", "2i", 0.461, 0.7179, 0.6732]], "relaxed_in": "r²SCAN+rVV10", "starting_structure": "a measured one from the Crystallography Open Database"}, "ground_state": {"method": "r²SCAN+rVV10", "program": "dft", "energy_above_hull_meV_per_atom": 178, "band_gap_eV": 2.25, "magnetic_order": "none"}, "notes_on_the_results": {"notes": ["Spin–orbit coupling doesn't change the gap in r²SCAN on this structure, and so is taken not to change HSE06's.", "The remaining notes are on the crystal's structure and ground state.", "Its volume ends 8% smaller than in the measured structure from which it began. The calculation leaves out thermal and zero-point expansion."]}, "run_times": {"this_property": ["HSE06 single point with band energies (71 atoms, 18 k-points, bands at 8 k-points): 49 s on 32 vCPUs (Intel Xeon).", "r²SCAN single point, 2 runs (71 atoms): 13 s (18 k-points) and 17 s (80 k-points) on 16 vCPUs.", "r²SCAN single point with band energies, 3 runs (71 atoms, 18 k-points): from 17 s (bands at 70 k-points) to 36 s (bands at 51 k-points) on 16 vCPUs, summing to 85 s.", "r²SCAN+SOC single point with band energies (71 atoms, 18 k-points, with a search for the band edges over many further k-points): 31 s on 16 vCPUs (AMD EPYC).", "Together these used 65 vCPU-minutes.", "Of these, the runs added for a study of the band edges with spin–orbit coupling (methods run: r²SCAN, r²SCAN+SOC) used 39 vCPU-minutes.", "A calculation may also rest on runs that weren't added for it."]}}